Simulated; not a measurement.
{"material": "HfO2 with Sc on 12.5% of the cation sites and W on 6.25% of the cation sites, stress-free", "series": ["Fluorite oxides with 4 Sc on cation sites and 2 W on cation sites, in a cell of 32 formula units, stress-free: the host changes", "HfO2 with 4 X on cation sites and 2 W on cation sites, in a cell of 32 formula units, stress-free: the element X changes", "HfO2 with 2n Sc on cation sites and n W on cation sites, in a cell of 32 formula units, stress-free: the number n changes"], "method": "Plane-wave PAW DFT in our DFT code, with static nuclei, in a neutral periodic cell of 32 formula units, Hf26Sc4W2O64. Structures were searched with the learned potential PET-MAD, which also proposed the steps, and relaxed on r²SCAN+rVV10's forces at the k-point (¼, ¼, ¼). Values in r²SCAN, PBEsol and LDA are each relaxed again in that functional, on its own lattice, and HSE06's are single points on the r²SCAN+rVV10 structures. Energies, gaps and charges are taken on four k-points that include Γ, after a search for lower electronic states, which also tries spin in the main method, and in the others if the gap is narrow. A gap is between the last filled and the first empty level there, a defect's included. The smooth cutoff is centred at 570 eV, or 510 eV in HSE06. The cell's edges are free and its angles held. The polar phase's long axis is a, its polar and spacer layers alternate along b, and its polar axis is c. Space groups are those of the pure oxides. The starting state was tested for a plateau by relaxing its atoms further, towards 0.001 eV/Å, and then its cell if they moved, and any fall of over 0.5 meV per formula unit was kept. The reversed states and any minimum on a route weren't tested so. The cations are in one fixed quasi-random arrangement. Coordinations are Hoppe's effective ones, with their weighted bond lengths. The dopants' and vacancies' sites aren't searched again in the reversed state, so it can differ in energy. Uniform reversal is a climbing elastic band on which the rows of anions along c are held in step, as is the ions' net shift along a and b. The atoms are otherwise free. A barrier is its top over the starting state. That top wasn't tested for a second unstable direction, so a lower way may lie beside it. The polarisation is half the charge that a reversal moves along c, by Berry phases. Those phases, and the images' and the reversed state's energies, are at (¼, ¼, ¼). The steepest slope is the field along c at which the band's own path would run downhill throughout. Nothing is relaxed in a field, so it only estimates the intrinsic coercive field. Real films switch by nuclei and moving walls, at lower fields. The free path holds no atoms, and its barrier depends on the cell's size. It was searched with PET-MAD, on which its way between the saddles rests. The other methods have only the saddle that is highest in the main one.", "known_errors": ["The checks against measurements give mean differences, for r²SCAN+rVV10 unless another method is named. Our marks were set beforehand. A value's is in brackets, and changes between compositions or stresses have to be within 50% of their size, with 80% going the right way.", "The polarisation by the tetragonal route, against spontaneous ones inferred from Y-doped HfO2 films: 12% off on 3 values (mark 20%). This met our marks.", "That polarisation, against √3 times the remanent one of (111) HfO2 films with Ce, Y or Zr: 2.1 times as large on 5 values (mark 20%); the changes are 46% off; 2 of 2 go the right way. This missed our marks. A remanent value counts only the part of a film that is polar and switches.", "The steepest slope of a uniform reversal's energy against its polarisation, on the route where it's least, against the coercive fields along c of (111) HfO2 films with Ce, Y or Zr: 7.7 times as large on 5 values (mark 50%). This missed our marks. Films switch by nuclei and moving walls.", "Barriers have no measured values. Other dopants weren't checked, nor the effects of vacancies or strain.", "VASP's r²SCAN+rVV10 differs by 4% on 22 barriers (of 74 meV per formula unit on average).", "In undoped crystals, on 24 barriers (of 106 meV per formula unit on average), the differences from the RPA are 5% for r²SCAN+rVV10, 7% for r²SCAN, 5% for PBEsol, 9% for LDA and 12% for HSE06.", "The free path is searched twice, the second time harder, and the lower sound one is kept. ", "Our DFT code warns that the Berry phases' mesh is coarse, but 2×2×4 k-points changed 15 polarisations by 0.3% at most.", "Another quasi-random arrangement of the dopants changed 48 uniform barriers by 11% on average, and 37 meV per formula unit at most."], "starting_state": {"r²SCAN+rVV10": {"a_b_c_A": [5.231, 5.003, 5.035], "volume_per_cation_site_A3": 32.94, "by_element": {"Sc": {"coordination": 6.5, "bond_A": 2.15, "bader_charge_e": 2.13}, "Hf": {"coordination": 6.7, "bond_A": 2.125, "bader_charge_e": 2.73}, "W": {"coordination": 5.9, "bond_A": 1.945, "bader_charge_e": 3.13}, "O": {"coordination": 3.3, "bond_A": 2.108, "bader_charge_e": -1.34}}, "mean_anion_shifts_from_fluorite_A": {"tetragonal_along_a": 0.36, "polar_along_c": 0.272, "antipolar_along_c": 0.281}}, "gap_eV": {"r²SCAN+rVV10": 2.66, "HSE06": 3.68}}, "uniform_reversal": {"by the tetragonal structure": {"motion": "The threefold oxygens go back through their fluorite sites, and the same layers end polar.", "barrier_meV_per_formula_unit": {"r²SCAN+rVV10": 51.9, "r²SCAN": 50.3, "PBEsol": 52.3, "LDA": 57.3, "HSE06": 40.5}, "HSE06_along_the_band": {"about": "The r²SCAN+rVV10 top is image 4, where the start is 0. HSE06 was run on each inner image whose r²SCAN+rVV10 energy over the start is positive and exceeds 80% of HSE06's at that top, and its highest counts as its top. Its own path wasn't relaxed.", "energy_by_image_meV_per_formula_unit": {"2": 23.4, "3": 36.1, "4": 39.5, "5": 28.9, "7": 31.3, "8": 40.5, "9": 35.6}}, "polarisation_uC_per_cm2": {"r²SCAN+rVV10": 51.5, "r²SCAN": 48.7, "PBEsol": 51.8, "LDA": 55.1}, "steepest_slope_as_a_field_there_and_back_MV_per_cm": {"r²SCAN+rVV10": [14.7, 13.3], "r²SCAN": [14.8, 12.7], "PBEsol": [15.6, 13.5], "LDA": [17.8, 15.5]}, "reversed_state's_energy_meV_per_formula_unit": {"r²SCAN+rVV10": 0.4, "r²SCAN": 0.9, "PBEsol": 0.3, "LDA": -0.7}, "r²SCAN+rVV10": {"tetragonal_minimum": "a distorted one, in which only 54% of the Hf and Zr that could have eight bonds keep them", "anions'_mean_travel_against_the_cations_A": 0.549, "effective_charge_of_an_anion_over_that_travel_e": -1.93, "images": {"charge_switched_uC_per_cm2": [0.0, 7.7, 15.1, 21.6, 27.3, 40.9, 50.7, 61.5, 72.6, 80.1, 87.1, 94.7, 103.0], "energy_meV_per_formula_unit": [0.0, 12.0, 34.2, 48.5, 51.9, 39.9, 30.8, 41.7, 51.8, 46.9, 31.3, 11.3, 0.4], "largest_force_left_eV_per_A": 0.05}}, "top": {"r²SCAN+rVV10": {"a_b_c_A": [5.238, 5.05, 5.043], "volume_per_cation_site_A3": 33.34, "by_element": {"Sc": {"coordination": 6.1, "bond_A": 2.141, "bader_charge_e": 2.14}, "Hf": {"coordination": 6.3, "bond_A": 2.118, "bader_charge_e": 2.73}, "W": {"coordination": 5.0, "bond_A": 1.875, "bader_charge_e": 3.14}, "O": {"coordination": 3.0, "bond_A": 2.091, "bader_charge_e": -1.34}}, "mean_anion_shifts_from_fluorite_A": {"tetragonal_along_a": 0.33, "polar_along_c": 0.122, "antipolar_along_c": 0.107}}, "gap_eV": {"r²SCAN+rVV10": 3.0, "HSE06": 4.06}}}, "with the layers changing roles": {"motion": "The spacer layers turn polar as the polar ones turn into spacers. Halfway is the Pbcn structure, or the tetragonal one where the antipolar shift vanishes.", "barrier_meV_per_formula_unit": {"r²SCAN+rVV10": 57.5, "PBEsol": 55.7, "LDA": 100.8, "HSE06": 18.9}, "HSE06_along_the_band": {"about": "The r²SCAN+rVV10 top is image 4, where the start is 0. HSE06 was run on each inner image whose r²SCAN+rVV10 energy over the start is positive and exceeds 80% of HSE06's at that top, and its highest counts as its top. Its own path wasn't relaxed.", "energy_by_image_meV_per_formula_unit": {"1": 2.7, "2": 14.6, "3": 18.9, "4": 13.3, "5": -11.9, "6": -33.0, "7": -20.1, "8": -1.3, "9": 11.3, "10": 14.4, "11": -1.6}}, "another_way": "In r²SCAN+rVV10 this band keeps an antipolar shift halfway, as the Pbcn structure does. A second band to the same state, begun by the tetragonal structure, has a barrier of 55.4 meV per formula unit. So this route's other values aren't for the lowest way to that state.", "polarisation_uC_per_cm2": {"r²SCAN+rVV10": 50.0, "r²SCAN": 47.1, "PBEsol": 50.3, "LDA": 55.2}, "steepest_slope_as_a_field_there_and_back_MV_per_cm": {"r²SCAN+rVV10": [11.5, 14.4], "r²SCAN": [14.3, 22.2], "PBEsol": [11.2, 15.6], "LDA": [15.7, 16.5]}, "reversed_state's_energy_meV_per_formula_unit": {"r²SCAN+rVV10": -0.5, "r²SCAN": -3.1, "PBEsol": -0.1, "LDA": -1.5}, "antipolar_shift_near_halfway_A": {"r²SCAN+rVV10": 0.4, "r²SCAN": 0.4, "PBEsol": 0.4, "LDA": 0.36}, "r²SCAN+rVV10": {"anions'_mean_travel_against_the_cations_A": 0.531, "effective_charge_of_an_anion_over_that_travel_e": -1.94, "images": {"charge_switched_uC_per_cm2": [0.0, 9.5, 29.4, 37.5, 46.3, 50.2, 55.4, 60.5, 66.1, 78.1, 90.3, 100.1], "energy_meV_per_formula_unit": [0.0, 11.8, 52.1, 57.6, 46.9, 35.3, 42.0, 52.9, 57.1, 43.7, 13.1, -0.5], "largest_force_left_eV_per_A": 0.04}}, "top": {"r²SCAN+rVV10": {"a_b_c_A": [5.504, 4.973, 5.111], "volume_per_cation_site_A3": 34.97, "by_element": {"Sc": {"coordination": 5.7, "bond_A": 2.106, "bader_charge_e": 2.14}, "Hf": {"coordination": 5.8, "bond_A": 2.084, "bader_charge_e": 2.73}, "W": {"coordination": 5.2, "bond_A": 1.89, "bader_charge_e": 3.15}, "O": {"coordination": 2.8, "bond_A": 2.064, "bader_charge_e": -1.34}}, "mean_anion_shifts_from_fluorite_A": {"tetragonal_along_a": 0.488, "polar_along_c": 0.084, "antipolar_along_c": 0.321}}, "gap_eV": {"r²SCAN+rVV10": 3.17, "HSE06": 4.2}}}, "across the cation planes": {"motion": "The threefold oxygens go on through a plane of cations, by the Pbcm structure. That moves charge the opposite way to the other two routes.", "barrier_meV_per_formula_unit": {"r²SCAN+rVV10": 171.8, "r²SCAN": 186.7, "PBEsol": 169.5, "LDA": 162.9, "HSE06": 202.5}, "polarisation_uC_per_cm2": {"r²SCAN+rVV10": 71.0, "r²SCAN": 72.9, "PBEsol": 70.8, "LDA": 69.9}, "steepest_slope_as_a_field_there_and_back_MV_per_cm": {"r²SCAN+rVV10": [19.2, 20.4], "r²SCAN": [20.2], "PBEsol": [19.9, 21.0], "LDA": [20.0, 21.0]}, "reversed_state's_energy_meV_per_formula_unit": {"r²SCAN+rVV10": -0.9, "r²SCAN": -0.4, "PBEsol": -0.8, "LDA": -1.4}, "r²SCAN+rVV10": {"anions'_mean_travel_against_the_cations_A": 0.711, "effective_charge_of_an_anion_over_that_travel_e": -2.05, "images": {"charge_switched_uC_per_cm2": [0.0, 8.4, 19.9, 34.5, 51.7, 71.1, 91.0, 108.3, 122.8, 133.6, 142.1], "energy_meV_per_formula_unit": [0.0, 10.3, 46.5, 103.4, 153.9, 171.7, 153.2, 103.8, 44.1, 9.5, -0.9], "largest_force_left_eV_per_A": 0.06}}, "top": {"r²SCAN+rVV10": {"a_b_c_A": [5.23, 4.936, 4.968], "volume_per_cation_site_A3": 32.07, "by_element": {"Sc": {"coordination": 5.9, "bond_A": 2.12, "bader_charge_e": 2.12}, "Hf": {"coordination": 6.3, "bond_A": 2.118, "bader_charge_e": 2.72}, "W": {"coordination": 6.0, "bond_A": 1.965, "bader_charge_e": 3.12}, "O": {"coordination": 3.1, "bond_A": 2.094, "bader_charge_e": -1.33}}, "mean_anion_shifts_from_fluorite_A": {"tetragonal_along_a": 0.376, "polar_along_c": 0.62, "antipolar_along_c": 0.621}}, "gap_eV": {"r²SCAN+rVV10": 2.55, "HSE06": 3.58}}}}, "easiest_uniform_route": {"r²SCAN+rVV10": "by the tetragonal structure", "PBEsol": "by the tetragonal structure", "HSE06": "with the layers changing roles", "note": "r²SCAN+rVV10 counts the second band with the layers changing roles. The other methods have only the first bands."}, "lowest_free_path_found": {"search": "PET-MAD relaxed 14 paths, towards 3 reversed states. The one that was kept, by its r²SCAN+rVV10 top, began as the route by the tetragonal structure, taken as a moving front. It has 3 high summits in PET-MAD, of which r²SCAN+rVV10 refined 2. No path began from the second, lower band with the layers changing roles, which might have led to a lower one.", "barrier_meV_per_formula_unit": {"r²SCAN+rVV10": 41.4, "PBEsol": 38.7, "LDA": 43.7}, "r²SCAN+rVV10": {"barrier_eV_per_cell": 1.32, "barrier_over_the_lowest_uniform_one": 0.8, "rows_of_oxygen_at_the_top": {"under a fifth of the way": 0, "on their way": 5, "over four fifths of the way": 3}}, "top": {"r²SCAN+rVV10": {"a_b_c_A": [5.236, 5.049, 5.048], "volume_per_cation_site_A3": 33.36, "by_element": {"Sc": {"coordination": 6.1, "bond_A": 2.135, "bader_charge_e": 2.13}, "Hf": {"coordination": 6.3, "bond_A": 2.118, "bader_charge_e": 2.73}, "W": {"coordination": 5.0, "bond_A": 1.878, "bader_charge_e": 3.13}, "O": {"coordination": 3.1, "bond_A": 2.092, "bader_charge_e": -1.34}}, "mean_anion_shifts_from_fluorite_A": {"tetragonal_along_a": 0.339, "polar_along_c": -0.143, "antipolar_along_c": -0.125}}, "gap_eV": {"r²SCAN+rVV10": 3.08, "HSE06": 4.14}}}, "changes": {"from": "HfO2, stress-free", "the barrier to uniform reversal by the tetragonal structure, in meV per formula unit": {"r²SCAN+rVV10": -33.7, "r²SCAN": -34.3, "PBEsol": -27.5, "LDA": -21.6, "HSE06": -39.7, "methods_agree_on_the_sign": "yes"}, "the barrier to uniform reversal with the layers changing roles, in meV per formula unit": {"r²SCAN+rVV10": -35.3, "PBEsol": -34.6, "HSE06": -33.1, "methods_agree_on_the_sign": "yes"}, "the barrier to uniform reversal across the cation planes, in meV per formula unit": {"r²SCAN+rVV10": 4.1, "r²SCAN": 4.7, "PBEsol": -1.0, "LDA": -3.3, "HSE06": 2.4, "methods_agree_on_the_sign": "no"}, "the barrier on the lowest free path found, in meV per formula unit": {"methods_agree_on_the_sign": "yes", "note": "The two paths lead to different reversed states, by different routes, which the methods can rank differently."}, "the polarisation that reverses by the tetragonal structure, in μC/cm²": {"r²SCAN+rVV10": -2.4, "r²SCAN": -3.5, "PBEsol": -2.6, "LDA": -1.8, "methods_agree_on_the_sign": "yes"}, "the polarisation that reverses across the cation planes, in μC/cm²": {"r²SCAN+rVV10": 2.8, "r²SCAN": 3.6, "PBEsol": 3.1, "LDA": 2.5, "methods_agree_on_the_sign": "yes"}}, "r²SCAN+rVV10_structure_at_the_top_by_the_tetragonal_structure": {"cell_A": [[10.475, 0.0, 0.0], [0.0, 10.1, 0.0], [0.0, 0.0, 10.085]], "fractional_positions": {"Sc": "0.0083 0.0066 0.9990; 0.5151 0.4993 0.5086; 0.4827 0.7385 0.7498; 0.7471 0.5086 0.2630", "Hf": "0.0001 0.9978 0.5156; 0.9766 0.2443 0.2565; 0.9975 0.2447 0.7587; 0.0049 0.5061 0.0084; 0.9950 0.5058 0.5245; 0.9916 0.7547 0.2637; 0.0000 0.7515 0.7690; 0.2203 0.0046 0.2596; 0.2474 0.0017 0.7626; 0.2595 0.2504 0.0027; 0.2580 0.2289 0.5114; 0.2492 0.4983 0.7516; 0.2675 0.7542 0.0071; 0.2551 0.7383 0.5109; 0.5077 0.0020 0.0108; 0.4995 0.9859 0.5145; 0.4974 0.2471 0.7569; 0.5110 0.5190 0.0005; 0.5031 0.7456 0.2595; 0.7432 0.0010 0.2588; 0.7372 0.9984 0.7609; 0.7661 0.2437 0.0022; 0.7611 0.2566 0.5197; 0.7386 0.5119 0.7603; 0.7630 0.7440 0.0094; 0.7527 0.7469 0.5118", "W": "0.2203 0.5015 0.2656; 0.5182 0.2521 0.2647", "O": "0.1488 0.1559 0.1429; 0.0922 0.1302 0.3890; 0.1471 0.1248 0.6375; 0.1174 0.1423 0.8854; 0.0699 0.4106 0.1780; 0.1785 0.3841 0.4008; 0.0970 0.3826 0.6510; 0.1674 0.3987 0.9115; 0.1610 0.6431 0.1597; 0.0993 0.6212 0.3962; 0.1415 0.6311 0.6487; 0.1081 0.6443 0.9064; 0.0808 0.8944 0.1529; 0.1521 0.8721 0.3978; 0.0912 0.8845 0.6527; 0.1618 0.8890 0.9008; 0.4087 0.1634 0.1504; 0.3374 0.0784 0.4048; 0.3987 0.1124 0.6425; 0.3596 0.1110 0.8972; 0.3124 0.4044 0.1527; 0.4198 0.3243 0.3950; 0.3426 0.3502 0.6555; 0.4192 0.3584 0.9108; 0.4109 0.6486 0.1150; 0.3436 0.5940 0.3606; 0.3853 0.6058 0.6180; 0.3580 0.6129 0.8778; 0.3386 0.8910 0.1525; 0.4157 0.8269 0.4219; 0.3355 0.8582 0.6552; 0.4158 0.8586 0.9094; 0.6504 0.1456 0.1399; 0.5851 0.1174 0.3713; 0.6476 0.1256 0.6262; 0.6078 0.1364 0.8845; 0.5652 0.3913 0.1613; 0.6582 0.3638 0.3871; 0.6016 0.3792 0.6512; 0.6687 0.3967 0.9133; 0.6500 0.6314 0.1344; 0.6051 0.6268 0.3851; 0.6408 0.6280 0.6323; 0.6124 0.6426 0.8820; 0.5823 0.9017 0.1696; 0.6572 0.8885 0.4118; 0.5885 0.8850 0.6670; 0.6669 0.9032 0.9277; 0.8933 0.1105 0.1287; 0.8395 0.1290 0.3792; 0.9001 0.1299 0.6254; 0.8600 0.1183 0.8710; 0.8295 0.3562 0.1580; 0.9179 0.3611 0.4149; 0.8485 0.3745 0.6601; 0.9238 0.3522 0.9143; 0.9052 0.6210 0.1389; 0.8542 0.6192 0.3963; 0.8918 0.6269 0.6468; 0.8608 0.6078 0.8918; 0.8304 0.8517 0.1632; 0.9022 0.8720 0.3989; 0.8434 0.8738 0.6462; 0.9070 0.8605 0.9031"}}, "run_times": ["tighter r²SCAN+rVV10 relaxations of the phases in our DFT code, 16 runs (96 atoms): 63 to 225 s each on 8 vCPUs (AMD EPYC 9755).", "one route's r²SCAN+rVV10 relaxations and elastic bands in our DFT code, with starts and steps from PET-MAD, 5 runs (96 atoms): 998 to 2,056 s each on 8 vCPUs (AMD EPYC 9755).", "a search for paths with PET-MAD, and its r²SCAN+rVV10 saddles in our DFT code, 2 runs (96 atoms): 973 to 1,937 s each on 16 vCPUs (Intel Xeon 6975P-C).", "r²SCAN+rVV10 single points in our DFT code, with a search for lower electronic states and Bader charges (96 atoms): 1,833 s on 8 vCPUs (AMD EPYC 9755).", "the phases, bands and saddle relaxed again in r²SCAN, in our DFT code, with steps from PET-MAD (96 atoms): 2,510 s on 8 vCPUs (AMD EPYC 9755).", "tighter r²SCAN relaxations of the phases in our DFT code (96 atoms): 323 s on 8 vCPUs (AMD EPYC 9755).", "r²SCAN single points in our DFT code, with a search for lower electronic states (96 atoms): 1,049 s on 8 vCPUs (AMD EPYC 9755).", "the phases, bands and saddle relaxed again in PBEsol, in our DFT code, with steps from PET-MAD (96 atoms): 2,103 s on 8 vCPUs (AMD EPYC 9755).", "tighter PBEsol relaxations of the phases in our DFT code (96 atoms): 243 s on 8 vCPUs (AMD EPYC 9755).", "PBEsol single points in our DFT code, with a search for lower electronic states (96 atoms): 264 s on 8 vCPUs (AMD EPYC 9755).", "the phases, bands and saddle relaxed again in LDA, in our DFT code, with steps from PET-MAD (96 atoms): 2,449 s on 8 vCPUs (AMD EPYC 9755).", "tighter LDA relaxations of the phases in our DFT code (96 atoms): 221 s on 8 vCPUs (AMD EPYC 9755).", "LDA single points in our DFT code, with a search for lower electronic states (96 atoms): 220 s on 8 vCPUs (AMD EPYC 9755).", "HSE06 single points in our DFT code, with a search for lower electronic states, 3 runs (96 atoms): 62 to 127 s each on one H100.", "r²SCAN+rVV10 single points in our DFT code, with a search for lower electronic states and Berry phases (96 atoms): 2,659 s on 8 vCPUs (AMD EPYC 9755).", "r²SCAN single points in our DFT code, with a search for lower electronic states and Berry phases (96 atoms): 2,650 s on 8 vCPUs (AMD EPYC 9755).", "PBEsol single points in our DFT code, with a search for lower electronic states and Berry phases (96 atoms): 697 s on 8 vCPUs (AMD EPYC 9755).", "LDA single points in our DFT code, with a search for lower electronic states and Berry phases (96 atoms): 749 s on 8 vCPUs (AMD EPYC 9755).", "r²SCAN+rVV10 single points in our DFT code, with a search for lower electronic states, 3 runs (96 atoms): 254 to 489 s each on 8 vCPUs (AMD EPYC 9755, Intel Xeon 6975P-C)."]}